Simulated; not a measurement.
{"formula": "Am3N2", "space_group": "P-3m1", "property": "magnetic ground state among collinear orders", "method": {"name": "r²SCAN+rVV10", "program": "dft", "known_error": "On compounds of Ce, Yb and the actinides in our tests, it told rightly whether a magnet has a net moment or is an antiferromagnet in 29 of 41, and gave moments to 30 of 43 that have no magnetic order."}, "notes": ["The moments are spins alone, and a site's is that within a sphere whose radius is about 0.4 of its atom's shortest bond.", "A label such as Am1 counts that element's sites, in the structure's order.", "The values with spin–orbit coupling rest on a further run, with no atom moved and the spins started along c. All the others leave it out.", "The polarisation is averaged over about 0.1 eV.", "Nearly all the compounds of Am from which the hull is built are copies of like elements' compounds, so a missing competing phase is likelier than usual.", "A partly filled 5f shell has several states in r²SCAN, and a calculation can end in one that is up to 0.1 eV per atom above the lowest, with another gap and another ranking of the magnetic orders. In our tests, r²SCAN's volumes for metals with moments on americium ran from 4 to 15% too large. In our tests against measurement, r²SCAN bound trivalent americium too weakly, by about 0.8 eV for each Am atom, and tetravalent by 0.4. So it can make americium divalent where it really isn't.", "The moments on americium are the spins alone, without the orbital moment. In trivalent americium, the usual kind, the orbital moment cancels the spin, so americium may really have no moment.", "DFT can miss strong correlation in the 5f bands of americium, so the real states at the Fermi level may be quite different.", "r²SCAN+rVV10 can give a metal moments that are too large, or that the real one lacks, and can choose the wrong order."], "caution": "Some of these results are doubtful; see the notes after them.", "values": {"magnetic_order": "ferromagnetic", "kind_of_order_is_decided_in_this_method": false, "net_moment_μB_per_formula_unit": 20.79, "magnetisation_T": 2.5, "site_moments_μB": {"Am1": 5.82, "Am2": 5.89, "N": -0.25}, "spin_polarisation_at_fermi_level_percent": 85, "with_spin_orbit": {"sizes_of_spin_moments_μB": {"Am": 5.63, "N": 0.23}, "net_spin_moment_μB_per_formula_unit": 20.16}, "without_it_on_the_same_k_points": {"sizes_of_spin_moments_μB": {"Am": 5.87, "N": 0.25}, "net_spin_moment_μB_per_formula_unit": 20.83}, "list_of_orders": [{"order": "parallel spins", "energy_meV_per_magnetic_atom": 0}, {"order": "spins opposed in none of the Am1–Am2 pairs at 3.51 Å, all of the Am2–Am2 pairs at 3.92 Å and none of the Am1–Am2 pairs at 4.96 Å", "energy_meV_per_magnetic_atom": 12.6}, {"order": "spins opposed in half of the Am1–Am2 pairs at 3.51 Å, none of the Am2–Am2 pairs at 3.92 Å and half of the Am1–Am2 pairs at 4.96 Å", "energy_meV_per_magnetic_atom": 58}, {"order": "spins opposed in all of the Am1–Am2 pairs at 3.51 Å, none of the Am2–Am2 pairs at 3.92 Å and all of the Am1–Am2 pairs at 4.96 Å", "energy_meV_per_magnetic_atom": 125}]}, "structure": {"cell": {"a": 3.512, "c": 9.078}, "sites": [["Am", "1a", 0, 0, 0], ["Am", "2d", "1/3", "2/3", 0.3151], ["N", "2d", "1/3", "2/3", 0.8301]], "relaxed_in": "r²SCAN+rVV10", "starting_structure": "a guess, made by putting other elements into another crystal's structure, with its cell estimated from like compounds, by learned potentials and a fit to DFT's volumes"}, "ground_state": {"method": "r²SCAN+rVV10", "program": "dft", "energy_above_hull_meV_per_atom": 0}, "notes_on_the_results": {"notes": ["By their coarse meshes of k-points, the list's energies can be several meV off.", "The magnetic order is undecided, since the lowest states are too close to rank with confidence. One of them has opposed spins and no net moment, and the values are for another. The pairs that N bridges at over 140° are Am–N–Am at 4.96 Å (176°).", "This is the lowest state found from ten collinear starts. The list's distances and energies, per Am, are from rougher runs with fewer k-points, on the structure relaxed from parallel spins. With the two compared states relaxed and with the full k-points, the best other state lies 1.9 meV per Am higher. The best other state turns over less often than the simplest orders do, as with two layers up and two down, or unevenly, as with one spin in four. Against parallel spins, the lowest of the simplest lies at +123 meV per Am with the full k-points. The list leaves out further states, from +67 up.", "The best other state, which lay at +12.6 meV per Am in the rougher runs, has relaxed into a structure that differs from the ground state's by a strain of up to 3.3% and shifts of up to 0.09 Å. A start with parallel spins that is relaxed from there reaches no clearly lower form.", "Spin–orbit coupling takes the ground state's density of states at the Fermi level from 0.69 to 0.90 per eV per atom. So large a change may come from a sharp peak, and is then unreliable."]}}